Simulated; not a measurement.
{"film": "Rh", "face": "Rh(100)", "precursor": "Rh(hfac)(CO)2", "co_reactants": ["O2", "H2"], "abbreviations": {"Hhfac": "hexafluoroacetylacetone (enol), C5H2O2F6", "hfac": "hexafluoroacetylacetonate, C5HO2F6"}, "about": "A calculated cycle of thermal atomic layer deposition (ALD), in growth on one face of the film itself, so it says nothing of nucleation on another material. Its values are calculated, and use a measurement only where they say so. The precursor and the process may never have been tried, and volatility wasn't calculated. * marks an adsorbed species, (g) a gas and (s) a solid. Formulas show which atoms are joined, and no multiple bonds.", "caveat": "In rev-vdW-DF2's tests of this slab with Cl, CO and an adatom, a finer k-mesh than the energies' moved an energy of adsorption by up to 0.01 eV (0.6%), a wider cell (where the site was the same) by 0.007 eV (0.4%), and more held layers by 0.02 eV (1.1%), where the percentages are of those energies' mean size.", "series": ["Thermal ALD on Rh(100) with O2 and then H2, in which the metal's precursor changes", "Thermal ALD on Rh(100) from Rh(hfac)(CO)2, in which the co-reactant changes", "Thermal ALD from Rh(hfac)(CO)2 and O2 and then H2, in which the film or its face changes"], "conditions": "Rh(hfac)(CO)2 at 10 Pa for 2 s, then O2 at 100 Pa for 10 s, then H2 at 100 Pa for 10 s, each followed by 5 s in vacuum.", "method": {"slab": "The slab was cut from the crystal at rev-vdW-DF2's lattice (a = 3.811 Å), and is 7.6 Å thick, with its lowest 60% of atoms held. In rev-vdW-DF2 its surface energy is 14% above that of the lowest face that was tried, (111).", "dft": "Plane-wave PAW DFT in our DFT code. Each adsorbed fragment and each step was calculated alone on a slab about 11 to 14 Å wide. Learned potentials proposed poses and paths, and rev-vdW-DF2 gave the structures and the adsorbates' harmonic vibrations. r²SCAN+rVV10, optB88-vdW and RPBE are single points on those. optB88-vdW is close kin to rev-vdW-DF2, so their agreement shows little. RPBE has no dispersion, and can leave a molecule unbound on those structures, which acts as a false barrier to its landing, so its kinetics means little for bulky precursors.", "network": "The steps were listed by rule: the loss of each ligand, the scissions of small fragments, chosen transfers of H and of ligands, and the ways to volatile products. A step outside that list may be faster. A metal complex or silane that any of our cycles doses is taken only in the pose in which it lands, even where a step makes it on the face. Some have a form that is lower by 0.2 to about 2 eV, so such a step can be far too slow. A larger ligand breaks down only by the one or two routes that a rough search with the learned potential PET-MAD found easiest, and takes H in one order. That choice matters: for one Ru precursor, adding other cycles' carbon fragments cut the growth 7 to 600 times, and the precursor's own deposition thousands of times.", "rates": "Harmonic transition-state theory, on the adsorbates' own modes less a saddle's lowest, with those under 50 cm⁻¹ raised to that, and ideal gases with their full entropy. There's no tunnelling, and equivalent paths count once. Diffusion and a molecule's landing in its adsorbed state are assumed to have no barrier. An atom joins or leaves a solid, with no barrier, as a bare adatom. On a flat face a lone one usually lies well above the solid, so the last ligand may leave more easily at a real step or island. A metal atom can also do so with one of the face's O, as at a kink, and in a further run with one halogen. Either can give etching, which may or may not be real. Where DFT's layers of a compound film's own elements, or of Al or Zn, gather into islands, atoms also pass straight between those and the solids, which can speed etching as well as growth, though a step's values are a lone adatom's. Other atoms first have to leave theirs.", "simulation": "Our own mean-field rate equations, with 15 sites a nm² and nothing fitted to measurements, ran from the clean face for up to 100 cycles. Residues can go on building up for thousands, so even a growth that isn't marked as still changing may later fall, or stop. By-products never return, one with a metal, Si or B but no C or H leaves no faster than its vapour pressure in that functional allows (where it isn't also a reactant, and the calculated solids and 100 Pa of O2 can make it up; RPBE's is often many powers of ten above the others', and can give false etching), and the face keeps its structure. In a cycle, residues stay on top and block the face, and a solid that their chemical potentials favour is only noted. The precursor was also run by itself, on the steps that all its cycles on this face share, and once more with its metal's carbides, nitrides, oxides and phosphides free to grow and one atomic layer of the film within reach. Any carbon of its own can also become graphite, with no barrier, in a third such run, and in no other. In those three its own O, and its N except on a nitride, are crowded as its other fragments are. No other solid has a surface of its own, so the model can miss the growth of an oxide that ends a real window. The cycles ended sooner only where they repeated exactly, or were very slow to integrate. Any others are marked as still changing if their deposit varied by over 5% plus 0.005 atoms a nm² in the last 30, unless they swing. A swing's mean can depend on the time steps. Bare foreign adatoms that are under 1e-20 a site name no solid, unless the face also holds islands of them, or bare carbon chains.", "crowding": "A fragment's binding weakens as in DFT's layers of it, or of one with the same two or more atoms other than H, and steeply beyond the densest, which a small cell can make too sharp for a large ligand. Any other, and NH3, is raised by the layer's spreading pressure times its van der Waals footprint, and if it's volatile by at most its binding. Any attraction in DFT's layers is left out, unless single atoms gather into islands. A gas with a calculated vapour pressure counts as volatile above 1e-4 Pa, a sharp switch that can itself start or stop the growth. Only this cycle's own layers lend their curves, so another cycle on this face may crowd the same fragment differently. A molecule that may lie on top of the layer takes almost no room, so one that evaporates slowly can pile up past a layer. A metal complex's saddle is raised as its reactants are, and any other by the mean of its two sides. There are no hydrogen bonds between unlike species, so NH3 and H2O are hindered too much. In 5678 of our rev-vdW-DF2 calculations of a fragment or a saddle in a layer of another, made after this rule was chosen, the mean rise was 0.52 eV, and 0.80 eV by this rule, whose mean error was 0.50 eV (77% of the rises' mean size). 40% of those layers were of O, CO, Cl or F, and 75% on pure metals. A full layer can jam, since a step's products need their whole size in it, which can give a false lack of growth. Growth can be very sensitive to those sizes: making one residue 7% smaller cut one cycle's a hundredfold, and giving fragments that differ only in H their own sizes, in place of one, moved some onsets by over 200 K, in several functionals alike. The model also assumes that H crowds only H, that bare metal atoms crowd only each other, that a co-reactant's own O, N, halogen, Si, B, Al or Zn species crowd only each other (but for O beside a halide or oxide precursor), and that all the rest crowd each other. In DFT's layers those groups do crowd each other. The assumption stands in for a real layer's defects and for reactions on top of it, so the groups' amounts can add up to more than a real face holds. One further run has a single group. Where a layer was calculated in two cells, and its lone fragment binds more strongly in the wider one than in the narrower, that gain is left out, as is any smaller repulsion."}, "checks_against_measurements": ["This model missed our pass mark against published processes (70% of each outcome right, and temperatures within 50 K, better than guessing their median and 75% in order). So did an earlier version, whose cases guided its changes. It ran at its own doses, on flat faces, and is fitted to no case, but wasn't built blind to any. Growth counted, self-limited or not, at any temperature that the paper tried, unless one foreign solid stayed favoured. The figures are rev-vdW-DF2's. Its new cases are too few for a pass. Of 6 processes that grew the metal, it grew it in 3, but all of those are just old cases with one more dose. In 6 that grew an oxide or a nitride, it grew no metal, but nothing else either. For 7 precursors, its temperatures of decomposition were a mean 219 K from the published ones (42% of the absolute temperature; +162 K with its sign), or 120 K (23%; +40 K) if their carbon can become graphite, against 85 K for guessing their median. Many of the published ones are only upper bounds, and one is disputed. On the old cases, which are no test of the changes, it grew the metal in 19 of the 24 that did (RPBE in 4, and rev-vdW-DF2 in 2 if every adsorbate crowds every other), and wrongly in 3 of the 11 that didn't. It was off by 78 K (16%; +58 K) in 18 lowest reported temperatures of growth, against 47 K for guessing, and by 267 K (50%; +255 K) in 8 of decomposition, or 126 K (24%; +37 K) with graphite, against 86 K. Temperatures outside 50 to 650 °C count as those ends, and without graphite 9 of the 15 precursors didn't decompose below 650 °C. Most of the processes that grew the metal burn the ligands of Ru, Rh or Ir, and none confirms the model's growth from a chloride, or of a silicide or an aluminide.", "The model also missed our pass mark on published processes for Co, Cu, Ni, Pt, W and four nitrides, with no silicide or aluminide among them. They were listed beforehand, but the model was then changed after runs on closely related cycles, and a few weren't calculated. In rev-vdW-DF2 it grew the metal in 13 of 15 that did (7 if every adsorbate crowds every other, and 4 in RPBE), though two of those were only a Cu precursor's own decomposition. The count stayed at 13 until more of nitrogen's steps were added, which made it 14, but that came after these results had been seen, so the gain is no test. It grew the metal in just 2 of 12 more that had been set aside as poorer tests. It grew a conducting nitride in 2 of 10 that did, and only from 450 °C. Of 28 that gave an oxide, another nitride or nothing, it wrongly grew the conductor in 11 (4 with that crowding), and nothing in 14. With O₂ or O₃ as the only co-reactant, all 12 processes of Co, Cu, Ni and W really gave oxides, but it gave the metal in 7. It was off by a mean 122 K (23% of the absolute temperature; +89 K with its sign) in 11 lowest reported temperatures of growth, most of all on the nitrides, against 79 K for guessing their median. In 11 temperatures of decomposition, many only bounds and none on Cu or Ni, it was off by 264 K (51%; +264 K), or 135 K (26%; +84 K) with graphite, against 66 K. Those figures count as 650 °C the 2 that didn't grow below that, and the 7 that didn't decompose (1 with graphite).", "Against the tabulated enthalpies of 26 whole reactions of 12 precursors (halides, carbonyls and RuO₄), for each molecule of precursor, the mean absolute error was 1.57 eV (47% of the mean size) in rev-vdW-DF2, 1.59 (47%) in r²SCAN+rVV10, 1.94 (57%) in optB88-vdW and 1.76 (52%) in RPBE. Every one was too far uphill in every method, so the methods' spread doesn't show this error. VASP repeated three of them in all but RPBE, and was a further 0.05 to 0.36 eV uphill (2% to 13% of the error). In rev-vdW-DF2, 93 differences between them of over 0.3 eV (5.1 on average) were 15% off, and 95% had the right sign. So rev-vdW-DF2 missed our pass mark (0.5 eV and 15%). For 3 that burn two precursors' ligands, the mean absolute error was 5.53 eV (8.9% of the mean size) in rev-vdW-DF2, 4.46 (7.1%) in r²SCAN+rVV10, 5.67 (9.1%) in optB88-vdW and 4.88 (7.8%) in RPBE. So rev-vdW-DF2 missed our pass mark (the same).", "Against 15 barriers of small molecules on Ru, Rh, Ir and NiAl, derived from measurements (three are those of functionals that match molecular beams, one of them RPBE), the mean absolute error was 0.41 eV (46% of the mean size) in rev-vdW-DF2, 0.50 (55%) in r²SCAN+rVV10, 0.35 (39%) in optB88-vdW and 0.16 (18%) in RPBE. On average rev-vdW-DF2 put the 7 from the gas 0.56 eV (77%) too low, the 5 splittings on the surface 0.29 eV (31%) too low and the 3 recombinations 0.28 eV (22%) too high. In rev-vdW-DF2, 29 differences between them of over 0.2 eV (0.87 on average) were 58% off, and 86% had the right sign. So rev-vdW-DF2 missed our pass mark (0.2 eV and 25%, with differences under 50% off and 85% right in sign). RPBE met it. Trends between faces are barely tested. No measured case had a halogen, a precursor or a large ligand, or was on Mo or a silicide.", "Against 9 binding energies of H, O and small molecules on Ru, Rh and Ir, derived from measurements, the mean absolute error was 0.33 eV (29% of the mean size) in rev-vdW-DF2, 0.49 (43%) in r²SCAN+rVV10, 0.33 (29%) in optB88-vdW and 0.29 (25%) in RPBE. In rev-vdW-DF2, all of them were too strong. RPBE's error is mostly that of NH₃ and two alkanes, which it binds too weakly or not at all. In rev-vdW-DF2, 7 differences between them of over 0.2 eV (0.61 on average) were 25% off, and 100% had the right sign. So rev-vdW-DF2 missed our pass mark (0.2 eV and 25%, with differences under 50% off and 85% right in sign). Trends between faces are barely tested. No measured case had a halogen, a precursor or a large ligand, or was on Mo or a compound."], "this_network": {"fragments": 79, "steps": {"with a saddle": 134, "with no saddle on their lowest proposed path": 2, "with an estimated top": 2, "dropped, since a fragment of theirs falls apart by itself": 1, "left out for want of a value": 1}, "layers": 12, "left_out": ["Rh(hfac)(CO)2* + O* → Rh(hfac)(CO)* + CO2*"]}, "how_steps_are_given": "Each functional's list is the reaction energy and the barrier (electronic, in eV), and log10 of the rate constant per second at 200, 300 and 400 °C. All are for the bare face, and count from reactants that lie apart, so crowding changes them. A rate is the constant times each reactant's coverage, and a landing's is for one site at its dose's pressure. The bonds and the prefactor are rev-vdW-DF2's, and the prefactor goes with the electronic barrier at 300 °C. The lists of fastest steps rank only scissions, chosen transfers and desorption, and not additions or most other reverse steps, which may be faster.", "cycle": {"simulation": "rev-vdW-DF2's at 225 °C", "outcome": "self-limited growth", "its mean cycle's balance for each Rh atom, to two figures, without traces but with side reactions, which an endless supply of gas can make huge": "Rh(hfac)(CO)2(g) + 6.3 H2(g) + 5.9 O2(g) → Rh(s) + 0.89 CF2O(g) + 4.1 CO2(g) + 1.9 CO(g) + 4.8 H2O(g) + 4.2 HF(g)", "route": "One closed route along that cycle's net flows, for one unit of Rh. Others run beside it, so its net reaction needn't be the balance.", "net": {"reaction": "Rh(hfac)(CO)2(g) + 5/2 H2(g) + 5 O2(g) → Rh(s) + 7 CO2(g) + 6 HF(g)", "electronic energy, and free energy at 200, 300 and 400 °C with each gas at 1 bar, in eV": {"rev-vdW-DF2": [-24.46, -27.19, -27.83, -28.46], "r²SCAN+rVV10": [-23.98, -26.72, -27.35, -27.99], "optB88-vdW": [-24.32, -27.06, -27.69, -28.33], "RPBE": [-25.01, -27.75, -28.38, -29.01]}, "agreement": "The functionals agree on the sign at 300 °C, where they differ by up to 1.03 eV, or 4% of its mean size.", "by_other_methods": {"about": "Enthalpy at 298 K, partly from measurement. The gases and the solid's free atoms are in each method, in Gaussians, with rev-vdW-DF2's vibrations. The atoms condense by their elements' measured enthalpies of sublimation (CRC Handbook, 2000), and a compound forms from its elements in rev-vdW-DF2. It has no spin–orbit coupling, whose lowering of a heavy atom would put deposition further downhill. No rate or simulation uses it. Against the tabulated enthalpies of 12 reductions of gaseous halides and oxides by H₂, the mean absolute error was 0.46 eV (20% of the mean size) in ωB97M-V, 0.55 (23%) in ωB97M(2) and 0.35 (15%) in CCSD(T). So ωB97M-V missed our pass mark (0.5 eV and 15%). On the 26 reactions by which the slabs' methods were checked, the mean absolute error was 0.72 eV (21% of the mean size) in ωB97M-V, 0.85 (25%) in ωB97M(2) and 0.32 (9.4%) in CCSD(T). On the 3 that burn ligands, the mean absolute error was 1.68 eV (2.7% of the mean size) in ωB97M-V, 1.68 (2.7%) in ωB97M(2) and 0.32 (2.1%) in CCSD(T) (on the 1 that gave a value). No scored case had Rh or Ir.", "enthalpy_at_25_°C_eV": {"CCSD(T)": -25.99, "ωB97M-V": -25.61, "ωB97M(2)": -25.51}}}, "doses": [{"dose": "Rh(hfac)(CO)2", "sum": "Rh(hfac)(CO)2(g) → Rh(s) + CCF3* + 2 CO2(g) + 1/2 H2(g) + 3 CF*", "steps": [{"step": "Rh(hfac)(CO)2(g) → Rh(hfac)(CO)2*", "rev-vdW-DF2": [-4.26, 0.0, 3.6, 3.6, 3.5], "r²SCAN+rVV10": [-5.2, 0.0, 3.6, 3.6, 3.5], "optB88-vdW": [-4.24, 0.0, 3.6, 3.6, 3.5], "RPBE": [-1.37, 0.0, 3.6, 3.6, 3.5]}, {"step": "Rh(hfac)(CO)2* → Rh(CO)2* + hfac*", "rev-vdW-DF2": [0.1, 0.91, 3.9, 5.5, 6.7], "r²SCAN+rVV10": [0.18, 0.93, 3.6, 5.3, 6.5], "optB88-vdW": [0.1, 0.9, 3.9, 5.5, 6.7], "RPBE": [-0.17, 0.87, 4.2, 5.8, 7.0], "bonds_at_the_saddle": "Rh–O 2.82 Å", "log10_prefactor": 13.5}, {"step": "hfac* → CHC(CF3)O* + CF3CO*", "rev-vdW-DF2": [-0.51, 0.6, 7.1, 8.2, 8.9], "r²SCAN+rVV10": [-0.62, 0.58, 7.3, 8.4, 9.1], "optB88-vdW": [-0.46, 0.64, 6.7, 7.9, 8.7], "RPBE": [-0.5, 0.63, 6.8, 7.9, 8.8], "bonds_at_the_saddle": "C–C 1.90 Å", "log10_prefactor": 13.5}, {"step": "CHC(CF3)O* → CC(CF3)O* + H*", "rev-vdW-DF2": [0.24, 0.87, 5.6, 7.0, 8.0], "r²SCAN+rVV10": [0.24, 0.91, 5.1, 6.6, 7.7], "optB88-vdW": [0.33, 0.95, 4.7, 6.2, 7.4], "RPBE": [0.16, 0.81, 6.2, 7.5, 8.4], "bonds_at_the_saddle": "C–H 1.56 Å", "log10_prefactor": 14.6}, {"step": "CC(CF3)O* → CF3CO* + C*", "rev-vdW-DF2": [-1.2, 0.73, 5.5, 6.8, 7.7], "r²SCAN+rVV10": [-1.4, 0.72, 5.6, 6.9, 7.8], "optB88-vdW": [-1.12, 0.79, 4.9, 6.3, 7.3], "RPBE": [-0.96, 0.8, 4.7, 6.2, 7.2], "bonds_at_the_saddle": "C–C 1.85 Å", "log10_prefactor": 13.2}, {"step": "CF3CO* → CCF3* + O*", "times": "2", "rev-vdW-DF2": [-0.23, 1.03, 2.4, 4.3, 5.6], "r²SCAN+rVV10": [-0.32, 1.11, 1.6, 3.6, 5.0], "optB88-vdW": [-0.18, 1.01, 2.6, 4.5, 5.8], "RPBE": [-0.13, 1.02, 2.5, 4.4, 5.7], "bonds_at_the_saddle": "O–C 2.08 Å", "log10_prefactor": 13.3}, {"step": "CCF3* → CCF2* + F*", "rev-vdW-DF2": [0.08, 0.97, 3.1, 4.9, 6.2], "r²SCAN+rVV10": [-0.01, 1.03, 2.5, 4.4, 5.7], "optB88-vdW": [0.05, 0.93, 3.5, 5.2, 6.4], "RPBE": [0.22, 1.07, 2.1, 4.0, 5.4], "bonds_at_the_saddle": "C–F 2.13 Å", "log10_prefactor": 13.4}, {"step": "Rh(CO)2* → Rh(CO)* + CO*", "rev-vdW-DF2": [0.14, 0.18, 10.3, 10.6, 10.8], "r²SCAN+rVV10": [0.11, 0.11, 11.1, 11.3, 11.4], "optB88-vdW": [0.18, 0.22, 9.9, 10.2, 10.5], "RPBE": [0.23, 0.35, 8.6, 9.2, 9.6], "bonds_at_the_saddle": "Rh–O 3.03 Å", "log10_prefactor": 12.2}, {"step": "CCF2* → CF2* + C*", "rev-vdW-DF2": [-0.6, 0.99, 3.3, 5.1, 6.3], "r²SCAN+rVV10": [-0.73, 0.99, 3.3, 5.0, 6.3], "optB88-vdW": [-0.56, 1.0, 3.2, 5.0, 6.2], "RPBE": [-0.51, 0.96, 3.6, 5.3, 6.5], "bonds_at_the_saddle": "C–C 2.00 Å", "log10_prefactor": 13.7}, {"step": "Rh(CO)* → Rh* + CO*", "rev-vdW-DF2": [-0.11, 0.23, 10.5, 11.0, 11.3], "r²SCAN+rVV10": [-0.09, 0.24, 10.4, 10.9, 11.2], "optB88-vdW": [-0.16, 0.17, 11.1, 11.5, 11.7], "RPBE": [-0.18, 0.12, 11.7, 11.9, 12.1], "bonds_at_the_saddle": "Rh–C 2.56 Å", "log10_prefactor": 13.0}, {"step": "CF2* → CF* + F*", "rev-vdW-DF2": [-0.89, 0.31, 9.6, 10.1, 10.5], "r²SCAN+rVV10": [-1.04, 0.27, 10.1, 10.5, 10.9], "optB88-vdW": [-0.86, 0.3, 9.8, 10.3, 10.6], "RPBE": [-0.77, 0.42, 8.5, 9.2, 9.7], "bonds_at_the_saddle": "F–C 1.73 Å", "log10_prefactor": 12.9}, {"step": "CO* + O* → CO2*", "times": "2", "rev-vdW-DF2": [0.68, 0.94, 2.1, 3.9, 5.1], "r²SCAN+rVV10": [0.67, 1.07, 0.8, 2.8, 4.1], "optB88-vdW": [0.71, 0.95, 2.0, 3.8, 5.0], "RPBE": [0.76, 0.96, 2.0, 3.7, 5.0], "bonds_at_the_saddle": "O–C 1.75 Å", "log10_prefactor": 12.1}, {"step": "CO2* → CO2(g)", "times": "2", "rev-vdW-DF2": [0.43, 0.43, 11.8, 12.6, 13.1], "r²SCAN+rVV10": [0.75, 0.75, 8.4, 9.8, 10.7], "optB88-vdW": [0.4, 0.4, 12.2, 12.9, 13.1], "RPBE": [-0.47, 0.0, 13.0, 13.1, 13.1], "log10_prefactor": 16.4}, {"step": "C* + F* → CF*", "times": "2", "rev-vdW-DF2": [0.42, 1.39, -1.5, 1.0, 2.9], "r²SCAN+rVV10": [0.61, 1.61, -3.8, -0.9, 1.2], "optB88-vdW": [0.43, 1.4, -1.6, 1.0, 2.8], "RPBE": [0.3, 1.3, -0.6, 1.8, 3.5], "bonds_at_the_saddle": "C–F 1.83 Å", "log10_prefactor": 13.3}, {"step": "2 H* → H2*, with no saddle by assumption", "times": "1/2", "note": "Many starts of H2* fell apart as they relaxed on the learned potential PET-MAD, so the simulation lets it split and rejoin with no saddle, beside any path that has one. DFT didn't test that.", "reaction_energy_eV": {"rev-vdW-DF2": 0.99, "r²SCAN+rVV10": 1.2, "optB88-vdW": 0.89, "RPBE": 0.8}}, {"step": "H2* → H2(g)", "times": "1/2", "rev-vdW-DF2": [0.05, 0.05, 11.3, 11.2, 11.2], "r²SCAN+rVV10": [0.08, 0.08, 11.0, 11.0, 11.0], "optB88-vdW": [0.07, 0.07, 11.1, 11.1, 11.1], "RPBE": [-0.05, 0.0, 12.4, 12.1, 11.9], "log10_prefactor": 11.7}, {"step": "Rh* → Rh(s)", "reaction_energy_eV": {"rev-vdW-DF2": -0.83, "r²SCAN+rVV10": -0.84, "optB88-vdW": -0.76, "RPBE": -0.67}}]}, {"dose": "O2", "sum": "CCF3* + 5 O2(g) + 3 CF* → 5 CO2(g) + 6 F*", "steps": [{"step": "O2(g) → O2*", "times": "5", "rev-vdW-DF2": [-1.94, 0.0, 5.2, 5.1, 5.1], "r²SCAN+rVV10": [-1.91, 0.0, 5.2, 5.1, 5.1], "optB88-vdW": [-1.97, 0.0, 5.2, 5.1, 5.1], "RPBE": [-1.27, 0.0, 5.2, 5.1, 5.1]}, {"step": "O2* → 2 O*, with no saddle by assumption", "times": "5", "note": "Many starts of O2* fell apart as they relaxed on the learned potential PET-MAD, so the simulation lets it split and rejoin with no saddle, beside any path that has one. DFT didn't test that.", "reaction_energy_eV": {"rev-vdW-DF2": -2.43, "r²SCAN+rVV10": -2.73, "optB88-vdW": -2.43, "RPBE": -2.09}}, {"step": "CCF3* + O* → CF3CO*", "rev-vdW-DF2": [0.23, 1.27, -1.3, 1.1, 2.8], "r²SCAN+rVV10": [0.32, 1.43, -3.0, -0.3, 1.6], "optB88-vdW": [0.18, 1.19, -0.4, 1.8, 3.4], "RPBE": [0.13, 1.15, 0.0, 2.2, 3.7], "bonds_at_the_saddle": "O–C 2.08 Å", "log10_prefactor": 12.2}, {"step": "CF3CO* + O* → CF3C(O)O*", "rev-vdW-DF2": [0.25, 0.99, 1.8, 3.6, 5.0], "r²SCAN+rVV10": [0.44, 1.15, 0.1, 2.2, 3.8], "optB88-vdW": [0.2, 0.94, 2.3, 4.1, 5.3], "RPBE": [-0.33, 0.86, 3.2, 4.8, 6.0], "bonds_at_the_saddle": "C–O 1.94 Å", "log10_prefactor": 12.4}, {"step": "CF3C(O)O* → CF2C(O)O* + F*", "rev-vdW-DF2": [-0.22, 1.17, 0.9, 3.0, 4.5], "r²SCAN+rVV10": [-0.5, 1.18, 0.8, 2.9, 4.4], "optB88-vdW": [-0.25, 1.12, 1.5, 3.5, 4.9], "RPBE": [0.41, 1.6, -3.7, -0.8, 1.3], "bonds_at_the_saddle": "C–F 2.09 Å", "log10_prefactor": 13.3}, {"step": "CF2C(O)O* → CF2* + CO2*", "rev-vdW-DF2": [-0.34, 0.87, 4.8, 6.3, 7.4], "r²SCAN+rVV10": [-0.39, 0.91, 4.3, 6.0, 7.1], "optB88-vdW": [-0.29, 0.92, 4.2, 5.9, 7.0], "RPBE": [-0.37, 0.84, 5.1, 6.6, 7.6], "bonds_at_the_saddle": "C–C 2.00 Å", "log10_prefactor": 13.9}, {"step": "CF2* → CF* + F*", "values": "as above"}, {"step": "CF* + O* → CFO*", "times": "4", "rev-vdW-DF2": [0.08, 1.15, -0.1, 2.1, 3.6], "r²SCAN+rVV10": [0.13, 1.27, -1.4, 1.0, 2.7], "optB88-vdW": [0.03, 1.08, 0.6, 2.7, 4.1], "RPBE": [-0.02, 1.07, 0.7, 2.8, 4.2], "bonds_at_the_saddle": "O–C 2.02 Å", "log10_prefactor": 12.2}, {"step": "CFO* → CO* + F*", "times": "4", "rev-vdW-DF2": [-0.74, 0.52, 8.1, 9.1, 9.9], "r²SCAN+rVV10": [-0.8, 0.64, 6.9, 8.1, 9.0], "optB88-vdW": [-0.83, 0.45, 8.9, 9.8, 10.4], "RPBE": [-0.92, 0.21, 11.5, 11.9, 12.2], "bonds_at_the_saddle": "C–F 1.43 Å", "log10_prefactor": 13.7}, {"step": "CO* + O* → CO2*", "times": "4", "values": "as above"}, {"step": "CO2* → CO2(g)", "times": "5", "values": "as above"}]}, {"dose": "H2", "sum": "3 H2(g) + 6 F* → 6 HF(g)", "steps": [{"step": "H2(g) → H2*", "times": "3", "rev-vdW-DF2": [-0.05, 0.0, 5.8, 5.7, 5.7], "r²SCAN+rVV10": [-0.08, 0.0, 5.8, 5.7, 5.7], "optB88-vdW": [-0.07, 0.0, 5.8, 5.7, 5.7], "RPBE": [0.05, 0.05, 5.8, 5.7, 5.7]}, {"step": "H2* → 2 H*, with no saddle by assumption", "times": "3", "note": "Many starts of H2* fell apart as they relaxed on the learned potential PET-MAD, so the simulation lets it split and rejoin with no saddle, beside any path that has one. DFT didn't test that.", "reaction_energy_eV": {"rev-vdW-DF2": -0.99, "r²SCAN+rVV10": -1.2, "optB88-vdW": -0.89, "RPBE": -0.8}}, {"step": "F* + H* → HF*", "times": "6", "rev-vdW-DF2": [0.45, 0.83, 5.1, 6.6, 7.6], "r²SCAN+rVV10": [0.67, 0.98, 3.6, 5.3, 6.5], "optB88-vdW": [0.47, 0.88, 4.6, 6.1, 7.2], "RPBE": [0.19, 0.82, 5.3, 6.7, 7.7], "bonds_at_the_saddle": "F–H 1.27 Å", "log10_prefactor": 13.9}, {"step": "HF* → HF(g)", "times": "6", "rev-vdW-DF2": [0.21, 0.21, 11.4, 11.7, 11.8], "r²SCAN+rVV10": [0.3, 0.3, 10.5, 10.9, 11.2], "optB88-vdW": [0.23, 0.23, 11.2, 11.5, 11.7], "RPBE": [0.03, 0.03, 13.0, 13.1, 13.1], "log10_prefactor": 13.5}]}]}, "competing_reactions": {"fastest_steps_of_each_reactant_and_ligand": {"Rh(hfac)(CO)2*": [{"step": "Rh(hfac)(CO)2* → Rh(hfac)(CO)* + CO*", "rev-vdW-DF2": [-0.08, 0.22, 10.6, 11.0, 11.3], "r²SCAN+rVV10": [-0.05, 0.2, 10.8, 11.2, 11.5], "optB88-vdW": [-0.08, 0.21, 10.7, 11.1, 11.4], "RPBE": [-0.2, 0.19, 10.9, 11.3, 11.5], "bonds_at_the_saddle": "Rh–C 2.76 Å", "log10_prefactor": 12.9}, {"step": "Rh(hfac)(CO)2* → Rh(CO)2* + hfac*", "values": "as above"}, {"step": "Rh(hfac)(CO)2* → Rh(CF3C(O)CC(CF3)O)(CO)2* + H*", "rev-vdW-DF2": [0.31, 1.14, 2.6, 4.5, 5.8], "r²SCAN+rVV10": [0.29, 1.2, 2.0, 4.0, 5.4], "optB88-vdW": [0.4, 1.23, 1.7, 3.7, 5.2], "RPBE": [0.28, 1.21, 1.8, 3.9, 5.3], "bonds_at_the_saddle": "C–H 1.62 Å", "log10_prefactor": 14.5}, {"step": "Rh(hfac)(CO)2* → Rh(hfac)(CO)2(g)", "rev-vdW-DF2": [4.26, 4.26, -25.9, -18.0, -12.5], "r²SCAN+rVV10": [5.2, 5.2, -36.0, -26.3, -19.5], "optB88-vdW": [4.24, 4.24, -25.7, -17.8, -12.3], "RPBE": [1.37, 1.37, 4.9, 7.4, 9.2], "log10_prefactor": 19.4}], "O2*": [{"step": "O2* → 2 O*", "rev-vdW-DF2": [-2.43, 0.05, 12.0, 12.1, 12.1], "r²SCAN+rVV10": [-2.73, 0.03, 12.1, 12.2, 12.2], "optB88-vdW": [-2.43, 0.04, 12.0, 12.1, 12.1], "RPBE": [-2.09, 0.08, 11.7, 11.8, 11.9], "bonds_at_the_saddle": "O–O 1.38 Å", "log10_prefactor": 12.5}, {"step": "O2* → O2(g)", "rev-vdW-DF2": [1.94, 1.94, -3.6, -0.2, 2.2], "r²SCAN+rVV10": [1.91, 1.91, -3.3, 0.1, 2.5], "optB88-vdW": [1.97, 1.97, -4.0, -0.4, 2.0], "RPBE": [1.27, 1.27, 3.4, 5.7, 7.2], "log10_prefactor": 16.9}], "H2*": [{"step": "H2* → 2 H*", "note": "Its lowest proposed path had no saddle. Any further barrier is the height of a pose on that path over the lowest one.", "rev-vdW-DF2": [-0.99, 0.01, 12.6, 12.7, 12.8], "r²SCAN+rVV10": [-1.2, 0.03, 12.4, 12.5, 12.6], "optB88-vdW": [-0.89, 0.01, 12.6, 12.7, 12.8], "RPBE": [-0.8, 0.0, 13.0, 13.1, 13.1], "log10_prefactor": 12.8}, {"step": "H2* → H2(g)", "values": "as above"}], "CO*": [{"step": "CO* → CO(g)", "rev-vdW-DF2": [2.12, 2.12, -6.1, -2.3, 0.3], "r²SCAN+rVV10": [2.33, 2.33, -8.4, -4.2, -1.3], "optB88-vdW": [2.06, 2.06, -5.5, -1.8, 0.7], "RPBE": [1.66, 1.66, -1.3, 1.7, 3.7], "log10_prefactor": 16.3}, {"step": "CO* → C* + O*", "rev-vdW-DF2": [0.24, 2.0, -8.6, -5.0, -2.5], "r²SCAN+rVV10": [0.05, 2.01, -8.7, -5.1, -2.5], "optB88-vdW": [0.37, 2.13, -10.0, -6.1, -3.4], "RPBE": [0.64, 2.31, -11.9, -7.7, -4.8], "bonds_at_the_saddle": "C–O 1.87 Å", "log10_prefactor": 12.6}], "hfac*": [{"step": "hfac* → CF3C(O)CC(CF3)O* + H*", "rev-vdW-DF2": [-0.26, 0.57, 8.5, 9.4, 9.9], "r²SCAN+rVV10": [-0.37, 0.54, 8.9, 9.6, 10.2], "optB88-vdW": [-0.17, 0.68, 7.4, 8.4, 9.1], "RPBE": [-0.12, 0.66, 7.6, 8.6, 9.3], "bonds_at_the_saddle": "C–H 1.44 Å", "log10_prefactor": 14.4}, {"step": "hfac* → CHC(CF3)O* + CF3CO*", "values": "as above"}, {"step": "hfac* + O* → CF3C(O)CC(CF3)O* + OH*", "rev-vdW-DF2": [-0.29, 1.16, 1.5, 3.4, 4.8], "r²SCAN+rVV10": [-0.35, 1.28, 0.2, 2.3, 3.9], "optB88-vdW": [-0.24, 1.22, 0.8, 2.9, 4.3], "RPBE": [-0.3, 1.19, 1.2, 3.2, 4.6], "bonds_at_the_saddle": "C–H 1.58 Å, H–O 1.10 Å", "log10_prefactor": 13.6}]}, "the_precursor_alone": {"about": "One dose and purge of the precursor on the clean face at 400 °C, in rev-vdW-DF2's simulation.", "gases_given_off_less_taken_up_per_nm2": {"CO(g)": 5.4, "Rh(hfac)(CO)2(g)": -2.6, "HF(g)": 2.6, "CO2(g)": 2.3, "CF3CHO(g)": 0.047, "H2(g)": 0.011}, "left_on_each_nm2": {"CF*": 5.8, "CCF3*": 2.0, "CF3CO*": 0.42, "F*": 0.12}, "one_of_its_routes": "Rh(hfac)(CO)2(g) → Rh(s) + CCF3* + CO2(g) + 2 CO(g) + HF(g) + 2 CF*", "steps": [{"step": "Rh(hfac)(CO)2(g) → Rh(hfac)(CO)2*", "values": "as above"}, {"step": "Rh(hfac)(CO)2* → Rh(hfac)(CO)* + CO*", "values": "as above"}, {"step": "Rh(hfac)(CO)* → Rh(hfac)* + CO*", "rev-vdW-DF2": [0.27, 0.46, 8.0, 8.9, 9.5], "r²SCAN+rVV10": [0.27, 0.43, 8.4, 9.2, 9.7], "optB88-vdW": [0.27, 0.45, 8.1, 8.9, 9.5], "RPBE": [0.26, 0.47, 7.9, 8.8, 9.4], "bonds_at_the_saddle": "Rh–C 2.78 Å", "log10_prefactor": 12.9}, {"step": "Rh(hfac)* → Rh* + hfac*", "rev-vdW-DF2": [-0.06, 0.33, 8.8, 9.4, 9.8], "r²SCAN+rVV10": [-0.02, 0.31, 9.0, 9.6, 10.0], "optB88-vdW": [-0.07, 0.32, 8.9, 9.5, 9.9], "RPBE": [-0.18, 0.39, 8.2, 8.9, 9.4], "bonds_at_the_saddle": "Rh–O 2.92 Å", "log10_prefactor": 12.3}, {"step": "hfac* → CF3C(O)CC(CF3)O* + H*", "values": "as above"}, {"step": "CF3C(O)CC(CF3)O* → CF2C(O)CC(CF3)O* + F*", "rev-vdW-DF2": [0.01, 0.98, 2.8, 4.6, 5.9], "r²SCAN+rVV10": [-0.07, 1.01, 2.5, 4.4, 5.7], "optB88-vdW": [-0.03, 0.95, 3.2, 4.9, 6.1], "RPBE": [0.15, 1.14, 1.1, 3.2, 4.7], "bonds_at_the_saddle": "C–F 1.89 Å", "log10_prefactor": 13.3}, {"step": "CF2C(O)CC(CF3)O* → CF3C(O)CC(CF)O* + F*", "rev-vdW-DF2": [-0.7, 0.52, 7.9, 8.9, 9.6], "r²SCAN+rVV10": [-0.8, 0.59, 7.2, 8.3, 9.0], "optB88-vdW": [-0.77, 0.44, 8.8, 9.6, 10.2], "RPBE": [-0.77, 0.41, 9.1, 9.9, 10.4], "bonds_at_the_saddle": "C–F 1.91 Å", "log10_prefactor": 13.5}, {"step": "CF3C(O)CC(CF)O* → CF3C(O)CCO* + CF*", "rev-vdW-DF2": [-0.49, 0.87, 4.9, 6.5, 7.6], "r²SCAN+rVV10": [-0.55, 0.91, 4.5, 6.2, 7.3], "optB88-vdW": [-0.39, 0.88, 4.8, 6.4, 7.5], "RPBE": [-0.45, 0.86, 5.0, 6.6, 7.7], "bonds_at_the_saddle": "C–C 2.18 Å", "log10_prefactor": 14.1}, {"step": "CF3C(O)CCO* → CC(CF3)O* + CO*", "rev-vdW-DF2": [-0.71, 0.54, 7.8, 8.7, 9.4], "r²SCAN+rVV10": [-0.74, 0.53, 7.8, 8.8, 9.4], "optB88-vdW": [-0.69, 0.53, 7.8, 8.8, 9.4], "RPBE": [-0.97, 0.52, 7.9, 8.9, 9.5], "bonds_at_the_saddle": "C–C 1.95 Å", "log10_prefactor": 13.5}, {"step": "CC(CF3)O* → CF3CO* + C*", "values": "as above"}, {"step": "CF3CO* → CCF3* + O*", "values": "as above"}, {"step": "CO* + O* → CO2*", "values": "as above"}, {"step": "CO2* → CO2(g)", "values": "as above"}, {"step": "CO* → CO(g)", "times": "2", "values": "as above"}, {"step": "C* + F* → CF*", "values": "as above"}, {"step": "F* + H* → HF*", "values": "as above"}, {"step": "HF* → HF(g)", "values": "as above"}, {"step": "Rh* → Rh(s)", "values": "as above"}]}, "by_thermodynamics": {"about": "Each reactant's most favourable overall reaction by itself or with the film, whatever its rate, among the calculated solids and this network's gases, by rev-vdW-DF2's free energy at 300 °C.", "Rh(hfac)(CO)2": {"reaction": "Rh(hfac)(CO)2(g) → Rh(s) + 15/4 C(s) + 5/4 CF4(g) + 2 CO2(g) + HF(g)", "electronic energy, and free energy at 200, 300 and 400 °C with each gas at 1 bar, in eV": {"rev-vdW-DF2": [-3.29, -5.35, -5.74, -6.13], "r²SCAN+rVV10": [-3.26, -5.31, -5.71, -6.1], "optB88-vdW": [-3.15, -5.2, -5.6, -5.99], "RPBE": [-2.98, -5.03, -5.43, -5.82]}, "agreement": "The functionals agree on the sign at 300 °C, where they differ by up to 0.31 eV, or 6% of its mean size."}, "O2": {"reaction": "Rh(s) + O2(g) → RhO2(s)", "electronic energy, and free energy at 200, 300 and 400 °C with each gas at 1 bar, in eV": {"rev-vdW-DF2": [-2.83, -1.84, -1.65, -1.45], "r²SCAN+rVV10": [-3.03, -2.04, -1.85, -1.66], "optB88-vdW": [-3.05, -2.07, -1.87, -1.68], "RPBE": [-1.83, -0.85, -0.65, -0.46]}, "agreement": "The functionals agree on the sign at 300 °C, where they differ by up to 1.22 eV, or 81% of its mean size."}, "H2": "none"}, "decomposition_in_the_gas": {"method": "Single points in Gaussian bases in our DFT code, on PBE0-D3(BJ) structures, for the single steps that a search with the learned potential OrbMol-v2 found likeliest. Saddles have transition-state theory's rates, and bonds that break without one a ceiling, from rejoining at every collision. The rates are for 10 Pa of the vapour in 100 Pa of N2, and are forward ones alone, so less is lost where the products rejoin. Surfaces, chains and routes of several steps aren't counted, and can be far faster. Against 5 measured rates of silanes' and aluminium alkyls' eliminations at high pressure, the rates were off by a mean factor of 18.1 in ωB97M-V, 19.8 in PBE0-D3(BJ) and 86.0 in r²SCAN-D4. As free-energy barriers, in ωB97M-V, 8 differences between them of over 0.2 eV (0.68 on average) were 29% off, and 100% had the right sign. So ωB97M-V missed our pass mark (tenfold, with differences under 50% off and 85% right in sign). No transition metal's rate was checked, nor the slowing at low pressure. These rates aren't in the simulation.", "Rh(hfac)(CO)2": {"fastest_at_400_°C": "Rh(hfac)(CO)2 → Rh(hfac)(CO) + CO", "log10 of a ceiling on the calculated channels' forward rate per second at 200, 300 and 400 °C": {"ωB97M-V": [-3.6, 0.2, 2.9], "PBE0-D3(BJ)": [-6.6, -2.2, 0.8], "r²SCAN-D4": [-8.3, -3.6, -0.4], "ωB97M(2)": [-6.4, -2.1, 1.0], "CCSD(T)": [-5.9, -1.6, 1.3]}}, "O2": {"fastest_at_400_°C": "O2 → 2 O", "log10 of a ceiling on the calculated channels' forward rate per second at 200, 300 and 400 °C": {"ωB97M-V": [-48.3, -38.7, -32.0], "PBE0-D3(BJ)": [-49.1, -39.4, -32.5], "r²SCAN-D4": [-51.4, -41.2, -34.1], "ωB97M(2)": [-47.9, -38.4, -31.7], "CCSD(T)": [-45.8, -36.6, -30.2]}}, "H2": {"fastest_at_400_°C": "H2 → 2 H", "log10 of a ceiling on the calculated channels' forward rate per second at 200, 300 and 400 °C": {"ωB97M-V": [-39.8, -31.6, -25.8], "PBE0-D3(BJ)": [-38.0, -30.1, -24.5], "r²SCAN-D4": [-39.4, -31.3, -25.6], "ωB97M(2)": [-39.8, -31.6, -25.8], "CCSD(T)": [-40.2, -31.9, -26.1]}}}}, "simulated_growth": {"about": "Simulated every 25 °C. Growth is the metal's atoms a nm² in the last cycle, and counts from 0.15. It's unlimited, as in chemical vapour deposition, if it's over 30 or if a dose of the precursor by itself still deposits over a quarter as much after 200 to 1,900 s of it, on the shared steps, which lack any traps or routes that this cycle's add. That deposit may then still be changing, by tenfold or more. What one reactant deposits otherwise is named at about that share, and etching is a net loss of the metal. Such rates assume an endless supply of gas. Self-limited growth needn't be saturated, since the cycle may clear the residues that stop a reactant by itself. A window is where growth is self-limited, the metal's share of the deposit is within 9 at.% of the film's, the precursor doesn't go on depositing with its residues, and no foreign solid is named. One is named only if it's favoured at the end of every dose (in unlimited growth, of the precursor's), among the elements and the incomplete set of compounds, nearly all binary, that were calculated. The face also has to hold over one atom a nm² of each of its foreign elements, even if only in whole ligands, so a solid may be favoured within a window too. Of several, the one that gains most for each of its atoms is named, though another may be more stable. Where the cycles swing, and no solid passes that test in all of them, one that passes it in over half of them is named. All four functionals put every checked deposition from a halide, a carbonyl or RuO4 too far uphill, by about half of its enthalpy's mean size, so a lack of growth, or etching, may be false even where they agree.", "doubt": "The precursor's carbon has no sink in the model's main runs, so any that stays shuts the face, and limits the growth by assumption. A lack of deposition by the precursor alone, or a window's upper end, is therefore no sign that it's stable. In the other limit, if its carbon can also become graphite with no barrier, which may be too easy, the precursor alone still stops up to 650 °C in rev-vdW-DF2. Other residues, or fragments that don't reach bare C, can still shut the face, so that is no sign of stability either. RhO2 leaves as fast as its vapour pressure in the model allows at 350 to 425 °C in RPBE. That rate is an upper bound, and the pressure can be several powers of ten off, so any etching, onset or end of growth there is unsure. At 150 to 250 °C in rev-vdW-DF2; 50 and 200 °C in r²SCAN+rVV10; 175 to 250 °C in optB88-vdW the cycles don't settle, but swing, and their mean is given. Such swings need the model's uniform layer, and may not be real. Up to 400 °C the film is etched as RhO2 in only some functionals (400 °C in RPBE), so that may be their error. At 400 °C that gas's vapour pressure is about 1e-16 Pa in rev-vdW-DF2, 1e-21 Pa in r²SCAN+rVV10, 1e-17 Pa in optB88-vdW and 1e-4 Pa in RPBE. Near or below the simulated amounts of O*, DFT's layers rebuild the face or react, so their saturation is unsure, and a real face may go on reacting.", "rev-vdW-DF2": {"outcomes": {"50 to 650 °C": "self-limited growth"}, "°C": [100, 150, 200, 250, 300, 350, 400], "Rh in a cycle": [0.93, 1.3, 2.1, 2.0, 2.6, 2.7, 2.6], "Rh from the precursor alone, with no sink for its carbon": [0, 0, 0, 0, 0, 0, 0], "Rh from the precursor alone, if its residues can form solids, and its carbon graphite, with no barrier": [0, 0, 0, 0, 0, 0, 0], "where_the_layer_swings_from_cycle_to_cycle_so_that_the_last_ones'_mean_is_given": "150 to 250 °C", "C left in broken ligands by its first dose": [7.7, 7.6, 8.8, 9.3, 9.8, 10, 11]}, "r²SCAN+rVV10": {"outcomes": {"50 to 650 °C": "self-limited growth"}, "°C": [100, 150, 200, 250, 300, 350, 400], "Rh in a cycle": [1.2, 1.4, 1.8, 2.6, 2.7, 2.9, 2.8], "Rh from the precursor alone, with no sink for its carbon": [0, 0.014, 0, 0, 0, 0, 0], "Rh from the precursor alone, if its residues can form solids, and its carbon graphite, with no barrier": [0, 0.011, 0, 0, 0, 0, 0], "where_the_layer_swings_from_cycle_to_cycle_so_that_the_last_ones'_mean_is_given": "50 and 200 °C", "C left in broken ligands by its first dose": [8.3, 7.8, 8.0, 9.7, 9.6, 9.8, 10]}, "optB88-vdW": {"outcomes": {"50 to 650 °C": "self-limited growth"}, "°C": [100, 150, 200, 250, 300, 350, 400], "Rh in a cycle": [1.0, 1.5, 1.8, 2.0, 2.6, 2.7, 2.7], "Rh from the precursor alone, with no sink for its carbon": [0, 0, 0, 0, 0, 0, 0], "Rh from the precursor alone, if its residues can form solids, and its carbon graphite, with no barrier": [0, 0, 0, 0, 0, 0, 0], "where_the_layer_swings_from_cycle_to_cycle_so_that_the_last_ones'_mean_is_given": "125 to 250 °C", "C left in broken ligands by its first dose": [8.2, 8.4, 9.2, 9.5, 10, 10, 10]}, "RPBE": {"outcomes": {"50 to 100 °C": "no growth of Rh", "125 to 375 °C": "self-limited growth", "400 to 650 °C": "etching"}, "°C": [100, 150, 200, 250, 300, 350, 400], "Rh in a cycle": [0.019, 0.82, 2.1, 2.3, 1.8, 1.5, -0.65], "Rh from the precursor alone, with no sink for its carbon": [0.0099, 0, 0, 0, 0, 0, 0], "Rh from the precursor alone, if its residues can form solids, and its carbon graphite, with no barrier": [0.01, 0, 0, 0, 0, 0, 0], "still_changing_in_the_last_cycle": "50 °C", "C left in broken ligands by its first dose": [5.7, 4.7, 10, 9.9, 7.4, 6.4, 5.5], "at_100_°C_where_the_cycles_give_no_growth": {"left_on_each_nm2": {"CF3C(O)O*": 5.2}, "most_limiting_step": "CF3CO* + O* → CF3C(O)O*, in the dose and purge of O2. Its barrier on the bare face is 0.86 eV. Made ten times faster both ways, it raises the growth a few cycles later from 0.019 to 0.16, the most of 24 tried that pile up no residue. Over the last 20 of 200 more cycles the mean growth is 0.16 with that haste, and 0.019 without."}}, "rev-vdW-DF2, if every adsorbate crowds every other": {"50 to 75 °C": "no growth of Rh, with solid C favoured", "100 to 650 °C": "self-limited growth"}}, "one_simulated_cycle": {"about": "The mean of the last 26 of the 100 cycles, which swing, of rev-vdW-DF2's simulation at 225 °C, on each nm². Only the largest amounts are given.", "doses": [{"dose": "Rh(hfac)(CO)2", "gases_given_off_less_taken_up": {"CO(g)": 4.3, "CO2(g)": 2.4, "Rh(hfac)(CO)2(g)": -2.3, "HF(g)": 1.1, "H2(g)": 0.55, "CF2O(g)": 0.094, "CF3CHO(g)": 0.054}, "left_after_its_purge": {"CF*": 5.9, "CCF3*": 2.0, "F*": 0.31, "C*": 0.25}}, {"dose": "O2", "gases_given_off_less_taken_up": {"O2(g)": -14, "CO2(g)": 7.1, "CF2O(g)": 1.9, "CO(g)": 0.15}, "left_after_its_purge": {"O*": 9.9, "F*": 6.9, "CF3C(O)O*": 0.51}}, {"dose": "H2", "gases_given_off_less_taken_up": {"H2(g)": -15, "H2O(g)": 11, "HF(g)": 8.4}, "left_after_its_purge": {"C*": 0.98}}]}, "simulated_window_up_to_400_°C": {"rev-vdW-DF2": "50 to 400 °C", "r²SCAN+rVV10": "50 to 400 °C", "optB88-vdW": "50 to 400 °C", "RPBE": "125 to 375 °C", "agreement": "All have one, and share 125 to 375 °C.", "rev-vdW-DF2, if every adsorbate crowds every other": "100 to 400 °C", "rev-vdW-DF2, if the steps whose tops weren't found have no barrier": "50 to 400 °C", "what the precursor's own deposition leaves of each window if its carbon can also become graphite with no barrier": {"rev-vdW-DF2": "50 to 400 °C", "r²SCAN+rVV10": "50 to 400 °C", "optB88-vdW": "50 to 400 °C", "RPBE": "125 to 375 °C"}, "caveat": "Within rev-vdW-DF2's window, a long dose of the precursor by itself favours solid C. It might go on decomposing on that solid, which the model can't show, so a real window may end far lower.", "solids_within_a_cycle": "At 225 °C, in most or all of the last cycles, rev-vdW-DF2 favours solid RhO2 after O2, by 0.50 eV an atom. The model keeps such atoms on top, for another dose to remove, so a real film may be less pure, or that solid."}}